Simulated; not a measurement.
{"formula": "NiO", "space_group": "Fm-3m", "property": "relaxed structure and ground state", "method": {"name": "AM05", "program": "VASP 6.6.1", "in_general": "The crystal is relaxed with density functional theory in VASP, a plane-wave PAW code, using AM05, a GGA functional, with spin. DFT starts from a learned potential's guess (PET-MAD or PET-OMat) where that lies near the starting structure, and from the starting structure too where the guess goes far. A few collinear magnetic orders are tried wherever a moment survives, and the relaxation keeps the starting symmetry unless such an order lowers it. All this is at 0 K, for perfectly ordered crystals, without zero-point energy, spin–orbit coupling, a Hubbard U or long-range dispersion forces. VASP gives the energies, forces and stresses, and our own optimiser moves the atoms and the cell, with the stress corrected for the finite cutoff."}, "structure": {"cell": {"a": 4.117}, "sites": [["Ni", "4a", 0, 0, 0], ["O", "4b", 0.5, 0.5, 0.5]], "relaxed_in": "AM05", "starting_structure": "a measured one from the Crystallography Open Database", "before_relaxation": {"space_group": "Fm-3m", "cell": {"a": 4.177}, "sites": [["Ni", "4a", 0, 0, 0], ["O", "4b", 0.5, 0.5, 0.5]]}}, "values": {"volume_Å3_per_atom": 8.72, "density_g_per_cm3": 7.11, "band_gap_eV": 0.54, "least_direct_gap_eV": 0.75, "magnetic_order": "antiferromagnetic", "net_spin_moment_μB_per_formula_unit": 0.0, "largest_atomic_spin_moment_μB": 1.23}, "measured": ["Measured at an unlisted temperature: a = 4.177 Å (Malingowski et al., Inorganic Chemistry, 2012; COD 4329325). The relaxed volume is 4.2% smaller."], "notes_on_the_results": {"notes": ["Relaxed NiO: space group Fm-3m, 2 atoms in the primitive cell, 8.72 Å³ per atom, 7.11 g/cm³", "Neighbours: Ni has 6 O at 2.06 Å [NiO₆ octahedron]. O has 6 Ni at 2.06 Å. The shortest Ni–Ni distance is 2.91 Å.", "Elemental O couldn't be calculated in AM05, so there is no formation energy.", "Magnetism: antiferromagnetic, with no net moment. Spins are opposed in half of the Ni–Ni pairs at 2.91 Å and in all at 4.12 Å. The spins form alternating (111) layers, 2.4 Å apart. The pairs that O bridges at over 140° are Ni–O–Ni at 4.12 Å (180°), all opposed. The moments within atomic spheres, whose radii are about 0.4 of each atom's shortest bond and so grow with it, are Ni ±1.23 μB.", "This is the lowest state found from seven collinear starts. On the structure relaxed from parallel spins, rougher runs with fewer k-points give the states these energies in meV per Ni, by the share of Ni–Ni pairs that are opposed: this order (half at 2.90 Å and all at 4.10 Å), −209; 1/3 at 2.90 Å and 1/3 at 4.10 Å, −45; 2/3 at 2.90 Å and 1/3 at 4.10 Å, −24; no moments, −6.8; parallel (0.6 μB on Ni), 0. With each relaxed and with the full k-points, this state lies 205 meV per Ni below parallel spins. In the list, the states at −45, −24, −6.8 and 0 are metals.", "This order strains the crystal by up to 0.8%, which is averaged out in the structure above.", "Band gap (AM05): 0.54 eV, indirect. The least direct gap is 0.75 eV. That is in the zone of the magnetic cell, which is twice as large as the crystal's primitive cell and folds its bands."]}, "run_times": {"this_calculation": ["VASP, AM05 single point, 11 runs: from 7 s (2 atoms, 9×9×9 k-mesh, light settings) to 1.9 min (8 atoms, 256 k-points, spin-polarised, light settings) on 16 vCPUs (AMD EPYC), summing to 5.8 min.", "The learned potential PET-OMat, finite-difference Hessian to precondition DFT's relaxation, 9 runs: from 5 s to 13 s (both of those: 2 atoms) on 4 vCPUs, summing to 88 s.", "VASP, AM05 relaxation, 9 runs (spin-polarised): from 63 s (2 atoms, 14×14×14 k-mesh, 4 steps) to 7.4 min (2 atoms, 18×18×18 k-mesh, 5 steps) on 16 vCPUs, summing to 26 min.", "VASP, AM05 single point with band energies (4 atoms, 500 k-points, bands at 369 k-points, spin-polarised): 60 s on 16 vCPUs (Intel Xeon).", "Together these used 8.8 vCPU-hours."]}}